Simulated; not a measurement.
{"material": "amorphous Hf₃₉Zr₃₆La₂₅ oxynitride with 40% N", "nominal_atomic_percent": {"Hf": 15.22, "La": 9.76, "N": 24.39, "O": 36.59, "Zr": 14.05}, "how_its_cells_were_made": "The learned potential PET-MAD-S 1.6 cooled 6 melts of about 101 atoms (starting temperature 4300 to 4500 K) at 95 to 99 K/ps, with its pressure corrected to DFT's, to 45% of their starting temperature, and then to 300 K in a few ps. VASP, in r²SCAN+rVV10 without spin, then relaxed each glass's atoms and volume at 0 K. Springs kept the hot anions from pairing. So fast a quench leaves more disorder than a real glass has, and the composition may really crystallise or unmix.", "cell": "Number 6 of 6. One cell's values scatter about the glass's.", "atoms_in_the_cell": {"Hf": 15, "La": 10, "N": 24, "O": 37, "Zr": 14}, "structure": {"method": "A learned potential's quench, last relaxed in r²SCAN+rVV10 by our DFT code.", "cubic_cell_side_angstrom": 11.268, "positions_angstrom": {"Hf": [[10.02, 3.17, 6.25], [0.32, 10.72, 1.22], [10.98, 2.69, 0.73], [5.42, 9.48, 6.19], [5.47, 8.26, 2.86], [6.69, 0.37, 1.58], [11.07, 8.97, 9.86], [2.4, 8.37, 7.51], [5.71, 10.43, 9.39], [10.79, 4.94, 3.15], [1.72, 5.26, 5.4], [6.18, 2.11, 9.93], [0.05, 0.17, 6.81], [3.3, 0.6, 6.05], [4.87, 6.36, 5.42]], "La": [[6.03, 5.12, 0.91], [0.16, 8.67, 4.62], [3.17, 2.63, 0.19], [4.12, 3.88, 7.9], [9.3, 0.8, 9.76], [3.25, 11.06, 2.75], [2.42, 11.27, 9.27], [7.99, 8.14, 0.05], [4.57, 3.19, 3.93], [8.32, 6.74, 4.26]], "N": [[7.17, 0.47, 8.71], [2.44, 3.98, 9.58], [7.2, 10.55, 5.97], [0.5, 4.3, 6.64], [3.63, 4.76, 5.72], [10.29, 2.97, 2.64], [9.11, 4.84, 7.68], [1.55, 9.86, 11.07], [1.33, 1.41, 1.71], [6.49, 8.84, 8.16], [2.76, 1.52, 4.32], [4.22, 7.87, 6.68], [0.69, 7.64, 8.61], [4.55, 0.9, 10.11], [6.38, 3.03, 8.07], [9.91, 10.32, 6.01], [3.75, 9.18, 9.23], [7.97, 2.56, 5.79], [1.51, 4.29, 3.57], [1.83, 10.28, 6.68], [4.09, 6.69, 3.42], [8.1, 0.85, 3.03], [2.11, 6.86, 0.39], [0.22, 4.8, 0.81]], "O": [[0.97, 10.12, 3.0], [11.07, 1.67, 5.27], [10.1, 6.95, 10.45], [6.66, 10.15, 11.22], [9.6, 3.15, 10.48], [4.19, 10.37, 4.82], [10.71, 6.32, 4.98], [5.11, 7.27, 10.77], [10.14, 0.66, 0.6], [9.11, 9.41, 9.4], [7.69, 5.81, 10.62], [4.86, 2.02, 5.99], [6.64, 9.96, 2.86], [9.25, 8.81, 3.71], [0.02, 5.02, 9.02], [5.74, 5.73, 7.56], [6.77, 3.69, 2.72], [7.4, 1.63, 0.15], [5.17, 3.7, 10.59], [9.55, 6.29, 2.21], [9.18, 7.63, 6.79], [6.19, 8.03, 4.78], [10.42, 8.97, 0.66], [2.16, 1.78, 7.51], [4.16, 9.17, 1.59], [1.47, 7.15, 6.13], [9.38, 4.35, 4.58], [6.57, 5.26, 5.11], [4.97, 1.25, 2.06], [4.78, 11.07, 7.38], [0.88, 1.89, 10.26], [0.86, 6.86, 2.87], [6.83, 7.18, 2.01], [10.44, 1.9, 7.82], [11.24, 10.74, 8.78], [3.81, 4.28, 1.74], [3.18, 6.46, 8.67]], "Zr": [[1.7, 5.87, 9.84], [11.14, 6.88, 1.04], [5.12, 7.34, 8.69], [3.31, 8.49, 11.17], [0.89, 3.08, 8.62], [2.61, 5.84, 2.26], [8.31, 10.5, 4.26], [6.62, 1.26, 6.82], [10.75, 6.31, 7.2], [7.26, 4.41, 6.9], [8.45, 9.4, 7.41], [8.31, 2.79, 3.56], [0.97, 2.21, 3.62], [9.36, 5.01, 9.86]]}}, "density": {"method": "The volume that VASP's r²SCAN+rVV10 gave after the learned potential's quench.", "known_error": "It was 4% from the measured density (root mean square) in 45 oxide glasses and dense films.", "g_per_cm3": 7.28}, "thermal_conductivity": {"method": "Calculated by the harmonic theory of Allen and Feldman, in r²SCAN+rVV10 without spin, by our plane-wave PAW DFT code. That relaxed the cell's atoms again at its volume, to 0.003 eV/Å, and found its force constants by perturbation theory, at 500 eV and Γ. They were interpolated to 4×4×4 wavevectors, with the long-ranged forces of the Born charges. A mode's diffusivity sums its couplings to the others by the heat flux, and we gave that sum's delta function a Gaussian's standard deviation of 1 meV, which is four spacings of the lower half of the modes. The modes have Bose–Einstein statistics, and the structure is frozen at every temperature. Anharmonicity, the long free paths of sound waves, any electrons' heat and a film's interfaces are left out.", "known_error": "It usually reads low, and it failed its check on films. For about 55 bulk oxide glasses at room temperature, it gave a median 0.8 of the measured value, and 0.65 to 1.1 for eight in ten. About a quarter of those were measured as diffusivities, which we multiplied by our own heat capacities. For 19 oxide and nitride films the median was 0.8 too, but that range was 0.5 to 1.6, and it predicted the changes between one laboratory's films no better than assuming none. In–Zn and In–Ga–Zn oxides read 0.45 to 0.75, and no oxide of Hf or Zr could be checked. Other temperatures are nearly unchecked, and the cold values can be much lower still, as Si₃N₄'s was at 100 K.", "at_300_k_w_per_m_k": 0.812, "along_x_y_and_z_at_300_k_w_per_m_k": [0.775, 0.883, 0.779], "by_temperature_w_per_m_k": {"100 K": 0.422, "150 K": 0.572, "200 K": 0.681, "250 K": 0.758, "300 K": 0.812, "400 K": 0.879, "500 K": 0.916, "600 K": 0.938}}, "dielectric_response": {"method": "Perturbation theory in r²SCAN+rVV10 by our DFT code, on a shifted 2×2×2 mesh, with the ions' part from the harmonic modes at Γ. One soft mode can dominate that part in a cell.", "known_error": "These weren't themselves checked against measurements. In 356 oxide cells both constants were a median 2% above those of a method in VASP, whose static constant erred by about 25% against measured oxides. That one was 1.6 to 1.8 times too high for five of nine films with much La or Zr, and only 0.4 to 0.6 of the four highest measured constants, those of Nb₂O₅, SrTa₂O₆, LaLuO₃ and a bismuth borate.", "electronic_dielectric_constant": 5.61, "static_dielectric_constant": 27.7, "mean_born_charges_e": {"Hf": 4.76, "La": 4.35, "N": -3.37, "O": -2.75, "Zr": 4.84}}, "run_times": ["r²SCAN+rVV10 relaxation, perturbation theory with a field and Allen–Feldman sums in our DFT code (100 atoms): 750 s on 16 vCPUs (AMD EPYC)."]}